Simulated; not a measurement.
{"material": "Nb(110) on Sr-ended SrZrO₃(010) (orthorhombic perovskite structure)", "family": "metal films on oxides and halides", "design": {"metal": "Nb(110)", "substrate": "SrZrO3(010):Sr"}, "interface": "Nb(110) on Sr-ended SrZrO₃(010) (orthorhombic perovskite structure)", "metal_structure": "bcc", "model": "A clean film on a clean face, at 0 K. It is strained to a common cell with at least six of its atoms to a layer, and never to a smaller one or a multiple of that, even where the two lattices match, so it usually meets the face at many different sites. The work of adhesion is the work to part them, or twice the metal's surface energy if that is less. The contact angle follows from it by the Young–Dupré equation.", "method": "r²SCAN+rVV10 with PAW at 450 eV, in the DFT code. The learned potential PET-MAD searched for the face's reconstruction and the film's placing, and DFT relaxed the lowest that it found, with the ceramic's lower half held and the film's outer layers rigid. There is no dipole correction. Each material's crystal and surface energy, and an insulator's band edges, were calculated once beforehand, and aren't among this design's timed runs.", "check_against_measurements": {"summary": "The work of adhesion was compared with published wetting, mostly read at second hand (Harding 1970, Ogino 1973, Li 1992, Gladkikh 2015, and others). Nearly all is of liquid drops, whose works were divided by 0.78, the median ratio of the liquids' measured tensions to the calculated surface energies. On 46 pairs, changes were 0.73 J/m² off, against 0.84 for predicting none, but changes of substrate alone were no better than predicting none, and Fe, Co and Ni on silica came out about 1 J/m² too low. So the least change is supported only for a change of metal. A single contact angle, fitted to all pairs, does better, at 0.60. Pairs that reacted in the laboratory were left out, though some are allowed here, such as Ti on MgO. The angle was not scored, and the height and the barrier are unchecked. Three pairs that were found later, on Y₂O₃ and BaTiO₃, were missed by 0.4 to 0.6 J/m², and leave those figures nearly as they are. Only 16 of the listed crystals were compared, so the rest are unchecked, as are films of Sb, Bi and compounds.", "properties": {"work of adhesion": {"bar": "missed, with an error in a change of 0.73 J/m² where at most 0.45 was allowed, and 73% of signs right where 80% were needed", "least_change_taken_as_resolved": "0.8 J/m²"}}, "failed": {"a work of adhesion's change between two substrates": "an error in a change of 0.68 J/m², against a bar of 0.45 and 0.60 for predicting no change"}}, "warnings": ["This face's ending names its highest atoms, or an ionic crystal's highest cation, which needn't make up its whole outer plane.", "A barrier below about 1 eV may be no barrier at all, since r²SCAN's Fermi level stops near its own conduction edge, which lies up to 0.8 eV below HSE06's."], "work_of_adhesion_J_per_m2": 1.3, "work_to_part_J_per_m2": 1.3, "work_to_part_before_sides_relax_J_per_m2": 2.31, "work_to_part_by_PET_MAD_J_per_m2": 1.01, "given_back_as_sides_relax_J_per_m2": {"film": 0.74, "ceramic": 0.28}, "contact_angle_degrees": 118, "metal_surface_energy_J_per_m2": 2.48, "ceramic_surface_energy_mean_of_both_faces_J_per_m2": 1.45, "first_layer_above_highest_ceramic_atom_angstrom": 2.49, "first_layer_to_nearest_ceramic_atom": {"Nb–Sr": {"least_angstrom": 3.12, "mean_angstrom": 3.29, "film_atoms": 9, "film_atoms_near_the_least": 8, "near_means_within_angstrom": 0.35}, "Nb–O": {"least_angstrom": 2.11, "mean_angstrom": 3.05, "film_atoms": 9, "film_atoms_near_the_least": 4, "near_means_within_angstrom": 0.35}, "Nb–Zr": {"least_angstrom": 4.21, "mean_angstrom": 4.85, "film_atoms": 9, "film_atoms_near_the_least": 4, "near_means_within_angstrom": 0.35}}, "in_the_top_angstrom_of_a_cell_of_the_bare_face": "2 O and 2 Sr", "area_angstrom2": 67.3, "film_principal_strains": [0.0164, -0.0422], "angle_as_laid_between_film_shortest_in_plane_bond_and_face_shortest_repeat_degrees": 26.4, "k_mesh": [3, 3, 1], "electron_barrier_with_HSE06_edges_eV": 0.92, "ceramic_HSE06_gap_on_its_mesh_eV": 5.34, "barrier_range_over_the_middle_atoms_eV": 0.68, "barrier_definition": "The bulk's HSE06 conduction edge, lined up on the electrostatic potential at the slab's middle atoms, less the slab's r²SCAN+rVV10 Fermi level. The range is the span of those atoms' line-ups. That span is between single sites of a thin, relaxed slab, and isn't the mean's error. In 173 test designs the innermost atoms alone moved the mean by at most about 0.25 eV.", "bulk_HSE06_and_r2SCAN_edges_seconds_on_16_CPUs": 61, "crystals": ["SrZrO₃ is indexed in Pnma, with a = 5.824 Å, b = 8.187 Å, c = 5.776 Å, as DFT relaxed it. It started from the Crystallography Open Database's entry 1528398, which PET-MAD relaxed first."], "structure_relaxed_by_PET_MAD": {"cell_angstrom": [[5.776, 5.824, 0.0], [-5.776, 5.824, 0.0], [0.0, 0.0, 27.097]], "elements": ["Sr", "Sr", "Sr", "Sr", "O", "O", "O", "O", "O", "O", "O", "O", "Zr", "Zr", "Zr", "Zr", "O", "O", "O", "O", "Sr", "Sr", "Sr", "Sr", "O", "O", "O", "O", "O", "O", "O", "O", "Zr", "Zr", "Zr", "Zr", "O", "O", "O", "O", "Nb", "Nb", "Nb", "Nb", "Nb", "Nb", "Nb", "Nb", "Nb", "Nb", "Nb", "Nb", "Nb", "Nb", "Nb", "Nb", "Nb", "Nb", "Nb", "Nb", "Nb", "Nb", "Nb", "Nb", "Nb", "Nb", "Nb", "Nb", "Nb", "Nb", "Nb", "Nb", "Nb", "Nb", "Nb", "Nb"], "positions_angstrom": [[-2.962, 5.696, 11.567], [2.92, 5.756, 11.734], [-0.029, 8.562, 11.707], [0.029, 2.941, 11.544], [-2.444, 3.03, 11.897], [-2.607, 8.313, 11.904], [5.481, 6.282, 11.909], [-0.446, 5.824, 11.889], [1.577, 7.168, 10.177], [-4.196, 7.146, 9.917], [1.274, 10.064, 10.134], [1.408, 4.304, 10.093], [2.871, 8.75, 9.831], [-2.87, 8.701, 9.84], [-0.017, 11.702, 9.843], [0.013, 5.842, 9.82], [-1.572, 4.514, 9.524], [4.196, 4.514, 9.75], [-1.33, 1.616, 9.469], [-1.238, 7.457, 9.485], [2.927, 6.005, 7.75], [-2.849, 6.005, 7.75], [-0.039, 3.093, 7.75], [-0.039, 8.917, 7.75], [2.453, 8.626, 7.75], [2.453, 2.802, 7.75], [-5.341, 5.714, 7.75], [0.435, 5.714, 7.75], [-1.344, 1.547, 6.087], [-1.344, 7.371, 6.087], [-1.545, 4.459, 6.086], [4.231, 4.459, 6.086], [-5.714, 5.855, 5.811], [0.062, 5.855, 5.811], [2.826, 8.767, 5.811], [2.826, 2.943, 5.811], [1.296, 10.045, 5.501], [1.296, 4.221, 5.501], [1.592, 7.133, 5.5], [-4.184, 7.133, 5.5], [1.874, 10.991, 14.682], [0.542, 8.275, 14.784], [5.136, 11.555, 13.976], [-0.249, 12.524, 14.019], [-1.454, 10.2, 14.764], [3.119, 13.702, 14.005], [3.528, 8.867, 13.976], [-3.444, 12.148, 14.781], [1.005, 15.239, 14.667], [3.419, 11.213, 16.782], [2.12, 8.623, 16.906], [0.76, 5.961, 16.9], [1.439, 13.116, 16.783], [0.18, 10.559, 16.92], [-1.134, 7.923, 16.863], [-0.539, 15.02, 16.772], [-1.764, 12.487, 16.866], [-3.077, 9.853, 16.915], [1.761, 10.854, 19.267], [0.477, 8.266, 19.267], [4.97, 11.502, 19.267], [-0.165, 12.796, 19.267], [-1.448, 10.207, 19.267], [3.044, 13.443, 19.267], [3.686, 8.913, 19.267], [-3.374, 12.149, 19.267], [1.119, 15.384, 19.267], [3.365, 11.178, 21.597], [2.082, 8.589, 21.597], [0.798, 6.001, 21.597], [1.44, 13.119, 21.597], [0.156, 10.531, 21.597], [-1.127, 7.942, 21.597], [-0.486, 15.061, 21.597], [-1.769, 12.472, 21.597], [-3.053, 9.884, 21.597]]}, "structure_relaxed_by_DFT": {"cell_angstrom": [[5.776, 5.824, 0.0], [-5.776, 5.824, 0.0], [0.0, 0.0, 27.097]], "elements": ["Sr", "Sr", "Sr", "Sr", "O", "O", "O", "O", "O", "O", "O", "O", "Zr", "Zr", "Zr", "Zr", "O", "O", "O", "O", "Sr", "Sr", "Sr", "Sr", "O", "O", "O", "O", "O", "O", "O", "O", "Zr", "Zr", "Zr", "Zr", "O", "O", "O", "O", "Nb", "Nb", "Nb", "Nb", "Nb", "Nb", "Nb", "Nb", "Nb", "Nb", "Nb", "Nb", "Nb", "Nb", "Nb", "Nb", "Nb", "Nb", "Nb", "Nb", "Nb", "Nb", "Nb", "Nb", "Nb", "Nb", "Nb", "Nb", "Nb", "Nb", "Nb", "Nb", "Nb", "Nb", "Nb", "Nb"], "positions_angstrom": [[-2.967, 5.695, 11.566], [2.964, 5.804, 11.693], [-0.056, 8.554, 11.676], [0.036, 2.95, 11.544], [-2.423, 3.028, 11.879], [-2.601, 8.305, 11.894], [5.482, 6.293, 11.898], [-0.475, 5.806, 11.869], [1.568, 7.174, 10.163], [-4.19, 7.144, 9.909], [1.281, 10.066, 10.129], [1.409, 4.306, 10.081], [2.874, 8.753, 9.831], [-2.87, 8.702, 9.843], [-0.01, 11.702, 9.849], [0.008, 5.839, 9.82], [-1.572, 4.513, 9.502], [4.211, 4.506, 9.735], [-1.341, 1.604, 9.459], [-1.244, 7.452, 9.465], [2.927, 6.005, 7.75], [-2.849, 6.005, 7.75], [-0.039, 3.093, 7.75], [-0.039, 8.917, 7.75], [2.453, 8.626, 7.75], [2.453, 2.802, 7.75], [-5.341, 5.714, 7.75], [0.435, 5.714, 7.75], [-1.344, 1.547, 6.087], [-1.344, 7.371, 6.087], [-1.545, 4.459, 6.086], [4.231, 4.459, 6.086], [-5.714, 5.855, 5.811], [0.062, 5.855, 5.811], [2.826, 8.767, 5.811], [2.826, 2.943, 5.811], [1.296, 10.045, 5.501], [1.296, 4.221, 5.501], [1.592, 7.133, 5.5], [-4.184, 7.133, 5.5], [1.881, 10.962, 14.646], [0.538, 8.279, 14.73], [5.115, 11.549, 13.984], [-0.234, 12.572, 14.047], [-1.444, 10.207, 14.722], [3.105, 13.676, 14.026], [3.541, 8.868, 13.984], [-3.439, 12.143, 14.725], [0.995, 15.28, 14.632], [3.414, 11.2, 16.745], [2.11, 8.636, 16.842], [0.768, 5.954, 16.84], [1.441, 13.122, 16.732], [0.178, 10.574, 16.877], [-1.123, 7.928, 16.832], [-0.533, 15.04, 16.744], [-1.776, 12.49, 16.832], [-3.075, 9.846, 16.873], [1.76, 10.855, 19.191], [0.477, 8.266, 19.191], [4.969, 11.502, 19.191], [-0.165, 12.796, 19.191], [-1.449, 10.208, 19.191], [3.044, 13.443, 19.191], [3.686, 8.913, 19.191], [-3.374, 12.149, 19.191], [1.119, 15.385, 19.191], [3.365, 11.178, 21.522], [2.081, 8.59, 21.522], [0.798, 6.001, 21.522], [1.44, 13.12, 21.522], [0.156, 10.531, 21.522], [-1.128, 7.943, 21.522], [-0.486, 15.061, 21.522], [-1.77, 12.473, 21.522], [-3.053, 9.884, 21.522]]}, "run_times": ["search of a film's placings with PET-MAD (76 atoms): 61 s on 16 vCPUs (AMD EPYC).", "r²SCAN+rVV10 relaxation of a slab, 5 runs (36 to 76 atoms): 66 to 476 s each on 16 vCPUs (AMD EPYC, Intel Xeon).", "r²SCAN+rVV10 levels of a slab (76 atoms): 51 s on 16 vCPUs (AMD EPYC)."]}